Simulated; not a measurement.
{"formula": "RbPaS3", "space_group": "Pm-3m", "property": "point defect", "of": {"defect": "interstitial H"}, "method": {"name": "DD-RSH-CAM supercell at one k-point, with the atoms held where r²SCAN+rVV10 left them after a search in PBEsol, and corrected for its size", "program": "VASP 6.6.1, with our DFT code for the band gap and the permittivities, and pydefect 0.10.1 for the correction"}, "notes": ["Charges from +1 to −1 were calculated, in a supercell of 50 atoms whose images lie 11.7 Å apart. There, at one mean-value k-point, away from Γ, VASP relaxed ten defect structures with PBEsol, and then, with r²SCAN+rVV10, the best at each charge that the defect held. A relaxation stops, often at its first step in the second functional, once it is predicted to gain under 4 meV more in the first or 8 meV in the second, and that gain is counted. One that runs out of steps may have up to 50 meV left. The size correction (after Kumagai and Oba) uses a static permittivity of 26.", "Only its likeliest places were calculated, so a lower one may have been missed. Only the nearest neighbours are listed, so longer bonds may be left out.", "The remaining notes are on the crystal's structure and ground state.", "Few compounds of Pa have been made, so a missing competing phase is likelier than usual.", "The gap in r²SCAN+rVV10 is typically 20 to 30% too narrow, by our tests.", "With spin–orbit coupling a gap in r²SCAN+rVV10 is usually too narrow, so it needn't be nearer the real one than the gap without."], "caution": "Some of these results are doubtful; see the notes after them.", "values": {"host_band_gap_eV": 2.29, "stable_charges": [1, 0], "transition_levels": [{"charges": "+1/0", "above_valence_band_eV": 1.35, "below_conduction_band_eV": 0.94}]}, "structure": {"cell": {"a": 5.238}, "sites": [["Rb", "1a", 0, 0, 0], ["Pa", "1b", 0.5, 0.5, 0.5], ["S", "3c", 0, 0.5, 0.5]], "relaxed_in": "r²SCAN+rVV10", "starting_structure": "a calculated one from the Open Quantum Materials Database"}, "ground_state": {"method": "r²SCAN+rVV10", "program": "our DFT code", "energy_above_hull_meV_per_atom": 0, "magnetic_order": "none"}, "notes_on_the_results": {"notes": ["VASP then ran DD-RSH-CAM on four of the defect's structures and on the perfect cell, with the atoms held. Those are the states that were stable in r²SCAN or might become so, and the hybrid hasn't tested any other charge. The valence-band top is the perfect cell's highest level, moved by r²SCAN's step from its k-point to the true top, and the gap of 2.3 eV is DD-RSH-CAM's by our DFT code. These values leave out spin–orbit coupling, which narrows the ground state's gap by 0.28 eV. DD-RSH-CAM's share of exact exchange falls from 100% at short range to 14% at long range, which is the inverse of the crystal's electronic permittivity, and is half way between at 0.4 Å. Where a band edge is made of f levels, DD-RSH-CAM's gap can be far too wide. In our tests of CeO₂ and ThO₂, whose f shells are empty, it is 5.0 and 7.3 eV, where HSE06 gives 3.6 and 6.1.", "As the Fermi level rises through the gap, the defect's charge goes from +1 to 0. (+1/0) lies 1.35 eV above the valence-band top and 0.94 eV below the conduction-band bottom. No negative state was found to be stable in the gap (though the crossing (0/−1) lies only 0.08 eV inside the conduction band).", "Counting from the valence-band top, the study from r²SCAN+rVV10's energies, in HSE06's gap of 2.1 eV, has (+1/0) at 1.61 eV; (0/−1) at 1.64 eV. That puts (+1/0) 0.51 eV and (0/−1) 0.49 eV below HSE06's conduction-band bottom.", "At a charge of +1, it has 1 S at 1.34 Å. At a charge of 0, with one unpaired electron and 94% of the atoms' spin on one Pa, it has 1 S at 1.36 Å.", "Much of the conduction-band bottom lies on Pa, whose 5f levels r²SCAN+rVV10 misplaces, so the defect's levels are less sure than usual."], "on_the_method": {"known_error": "This sort of defect wasn't checked systematically, but donors' levels deeper than 0.1 eV were 0.4 eV from measured ones on average, and anion vacancies' 0.2 eV."}}, "run_times": {"this_property": ["Our DFT code, r²SCAN DFPT permittivity and Born charges with their ground state (5 atoms, 256 k-points, 256-point k-mesh for the field's response in a reduced basis, 800-point k-mesh for the sum of the electric susceptibility): 2.3 min on 4 vCPUs (Intel Xeon).", "Our DFT code, RPA@r²SCAN dielectric matrix at one q-point with its ground state (5 atoms, 4 k-points, 1,290 empty bands, 150 eV screening cutoff): 12 s on 16 vCPUs (Intel Xeon).", "Our DFT code, DD-RSH-CAM single point (5 atoms, 5×5×5 k-mesh): 22 s on 16 vCPUs (Intel Xeon).", "Our DFT code, DD-RSH-CAM's screened stand-in single point with band energies (5 atoms, 5×5×5 k-mesh, bands at 1 k-point): 21 s on 16 vCPUs (Intel Xeon).", "Our DFT code, r²SCAN single point, 2 runs (5 atoms): 4 s (54 k-points) and 6 s (256 k-points) on 4 vCPUs (AMD EPYC).", "Our DFT code, r²SCAN single point with band energies, 3 runs (5 atoms): from 4 s (54 k-points, bands at 9 k-points) to 6 s (128 k-points, bands at 4 k-points) on 4 vCPUs, summing to 16 s.", "Our DFT code, HSE06 single point (5 atoms, 54 k-points): 8 s on 16 vCPUs (Intel Xeon).", "Our DFT code, r²SCAN DFPT Γ-point phonons, permittivity and Born charges with their ground state (5 atoms, 5×5×5 k-mesh, 6×6×6 k-mesh for the field's response in a reduced basis, 10×10×10 k-mesh for the sum of the electric susceptibility): 2.3 min on 4 vCPUs (Intel Xeon).", "pydefect, finite-size charge corrections, 16 runs: 2 to 4 s each on 4 vCPUs (AMD EPYC), summing to 37 s.", "Its runs, timed or not, include those on the perfect crystal, and the semilocal search for the defect's structures."]}}